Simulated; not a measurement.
{"formula": "KAgC2", "space_group": "P4/mmm", "property": "orbital make-up of the electronic states", "method": {"name": "r²SCAN, with Löwdin's projections of the states", "program": "our DFT code", "known_error": "In our tests on 61 crystals, our DFT code and VASP agreed within 0.05 eV on a centre and 1 point on a share nine times in ten, but another choice of orbitals often changes a share by 10 to 60% of itself, and typically moves a centre by 0.1 eV, or by 0.3 for an early metal's d and 0.7 for a metal's p."}, "notes": ["Our DFT code projects the states on free atoms' orbitals, made orthogonal by Löwdin's method, and our own script averages over energy, so counts and shares are approximate.", "A shell's centre is the mean energy of the middle 80% of its filled states, over all its element's atoms, and its marks are the means around their 10% and 90% points. Its count includes its share of the bonds, so a formally empty shell has one too.", "Energies are from the valence-band top, and states are counted down to −12 eV, or −17 for K 3p and C 2p. A shell may have gaps between its marks, so its centre is a mean and needn't be a level. Weight in a distant band can pull a mark far out, and the centre too.", "The shares of the highest filled and the lowest empty state are means over any states that are degenerate with them. Those within 0.3 eV can differ, since a flatter band nearby can outweigh that state.", "The remaining notes are on the crystal's structure and ground state.", "In an intermetallic compound, boride, carbide or silicide of a transition metal, the gap in r²SCAN can be too wide as well as too narrow."], "values": {"filled_shells": {"K 3p": {"electrons_per_atom": 6.0, "centre_eV": -12.35, "lower_mark_eV": -12.7, "upper_mark_eV": -12.0}, "Ag 4d": {"electrons_per_atom": 9.7, "centre_eV": -2.77, "lower_mark_eV": -4.4, "upper_mark_eV": -1.3}, "C 2p": {"electrons_per_atom": 3.3, "centre_eV": -2.13, "lower_mark_eV": -8.1, "upper_mark_eV": -0.4}}, "shares_within_0.3_eV_of_the_valence_band_top_percent": {"C 2p": 62, "Ag 4d": 26, "the rest": 11}, "shares_within_0.3_eV_of_the_conduction_band_bottom_percent": {"C 2p": 46, "Ag 4d": 1, "the rest": 53}, "shares_of_the_highest_filled_state_percent": {"Ag 4d": 36, "C 2p": 22, "the rest": 41}, "shares_of_the_lowest_empty_state_percent": {"C 2p": 47, "the rest": 53}}, "structure": {"cell": {"a": 4.25, "c": 5.297}, "sites": [["K", "1a", 0, 0, 0], ["Ag", "1d", 0.5, 0.5, 0.5], ["C", "2h", 0.5, 0.5, 0.117]], "relaxed_in": "r²SCAN", "starting_structure": "a calculated one from the Materials Project"}, "ground_state": {"method": "r²SCAN", "program": "our DFT code", "energy_above_hull_meV_per_atom": 346, "magnetic_order": "none"}, "notes_on_the_results": {"notes": ["The highest energy at which K 3p holds most of the states is −11.88 eV, and the next band begins 5.05 eV above that.", "The rest of the states lies in shells that aren't named, such as most elements' outer s, or in no orbital, as between the atoms. At the conduction-band bottom and highest filled state it is so large that the named shells are a poor description. Most metals' empty p shells aren't projected on, so their neighbours' counts and shares take in part of that weight."]}, "run_times": {"this_property": ["Our DFT code, r²SCAN single point with density of states (4 atoms, 180 k-points, 1,859-point k-mesh for the density of states): 17 s on 4 vCPUs (Intel Xeon)."]}}